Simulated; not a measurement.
{"formula": "KNH2SO3", "space_group": "Pbcm", "property": "band gap under pressure", "method": {"name": "r²SCAN, from cells of slightly less and more volume with the shape and atoms relaxed, at 0 K", "program": "dft", "known_error": "In our tests of r²SCAN on nine mostly stiff crystals without moments, the gap's dE/d ln V was on average 1.0 eV from the measured one and its dE/dP 7 meV per GPa, though a soft crystal's error per GPa can be many times that."}, "notes": ["The remaining notes are on the crystal's structure and ground state.", "The gap in r²SCAN is typically 20 to 30% too narrow, by our tests."], "values": {"gap_slope_with_pressure_meV_per_GPa": 131, "gap_slope_with_log_volume_eV": -3.32, "least_direct_gap_slope_with_log_volume_eV": -3.8, "hydrostatic_bulk_modulus_GPa": 25.3}, "structure": {"cell": {"a": 5.915, "b": 8.299, "c": 8.194}, "sites": [["K", "4c", 0.1528, 0.25, 0], ["N", "4d", 0.2122, 0.6801, 0.25], ["H", "8e", 0.2638, 0.6185, 0.1489], ["S", "4d", 0.328, 0.8622, 0.25], ["O", "4d", 0.4252, 0.3472, 0.25], ["O", "8e", 0.2421, 0.5636, 0.6005]], "relaxed_in": "r²SCAN", "starting_structure": "a calculated one from the Materials Project"}, "ground_state": {"method": "r²SCAN", "program": "dft", "energy_above_hull_meV_per_atom": 69, "band_gap_eV": 6.01, "magnetic_order": "none"}, "notes_on_the_results": {"notes": ["With 2% less and more volume (steps of 0.02 in ln V), and the shape and atoms relaxed, the pressure changes by +0.54 and −0.48 GPa, which is a bulk modulus of 25.3 GPa. Each 1% of volume changes a by 0.37%, b by 0.37% and c by 0.26%.", "The r²SCAN gap changes by +68 meV when squeezed and by −65 meV when stretched, so dE/d ln V is −3.32 eV and dE/dP is 131.2 meV per GPa.", "The least direct gap changes by +77 meV when squeezed and by −74 meV when stretched, so its dE/d ln V is −3.80 eV and its dE/dP is 149.8 meV per GPa."]}, "run_times": {"this_property": ["r²SCAN relaxation in a fixed cell, 6 runs (32 atoms, 120 k-points): from 32 s (2 steps) to 68 s (7 steps) on 16 vCPUs (Intel Xeon), summing to 4.7 min.", "r²SCAN single point with band energies, 3 runs (32 atoms, 24 k-points): from 14 s (bands at 31 k-points) to 17 s (bands at 47 k-points) on 16 vCPUs (Intel Xeon), summing to 47 s.", "Together these used 87 vCPU-minutes."]}}